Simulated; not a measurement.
{"formula": "Sr2AuSn", "space_group": "P2_1/m", "property": "relaxed structure and formation energy", "method": {"name": "r²SCAN", "program": "dft", "known_error": "On alloys and other crystals with few anions or none in our tests, it missed measured formation enthalpies by 0.05 eV per atom and volumes by 1.5% on average. Its competing phases and elements may have used any of our builds. Put on one zero, their energies agreed within 0.13 meV per atom in nine of ten, but about one magnetic run in fifty ended in another state."}, "notes": ["A learned potential took the relaxation's first steps, and DFT finished it. No distortion of lower symmetry was looked for, except any that an order of spins or orbitals brings, so the crystal may be unstable against one.", "The values with spin–orbit coupling rest on a further run, with no atom moved. All the others leave it out.", "The hull is built from a list of measured and predicted phases of these elements, in the same method. Most of those were relaxed by a learned potential and then loosely by DFT, which in a few left the potential's cell as it was.", "In our tests the cohesive energies of 22 transition metals missed by 0.4 eV per atom on average, and a compound carries its elements' errors in proportion.", "The states at the Fermi level are averaged over about 0.1 eV.", "A label such as Sr1 counts that element's sites, in the structure's order.", "The formation energy is relative to fcc Sr (ferromagnetic in r²SCAN, unlike the real metal; the moments lower that metal by about 8 meV per Sr atom), fcc Au and grey Sn.", "Our list of phases has no other structure of this formula, so none was compared.", "r²SCAN puts grey tin, the reference for Sn, about 0.1 eV per atom too far below white tin, the metal (against the real difference in Mehl et al., arXiv:2010.07168). So a metal's formation energy can be about 0.1 eV too high for each Sn atom, as our fit to measured intermetallics also finds, with a wide scatter. That changes its energy above the hull only where elemental Sn is a competing phase."], "values": {"formation_energy_eV_per_atom": -0.755, "energy_above_hull_meV_per_atom": 54, "cohesive_energy_eV_per_atom": 3.32, "band_gap_eV": 0.0, "states_at_fermi_level_per_eV_per_atom": 0.56, "unenhanced_sommerfeld_coefficient_mJ_per_K2_per_mol_of_atoms": 1.33, "density_g_per_cm3": 6.29, "volume_Å3_per_atom": 32.42, "magnetic_order": "none", "formation_energy_with_spin_orbit_eV_per_atom": -0.759, "band_gap_with_spin_orbit_eV": 0.0, "states_at_fermi_level_with_spin_orbit_per_eV_per_atom": 0.55, "dimensions_of_bonding": 3, "is_polar": false, "nearest_neighbours_Å": {"Au–Sn": 2.89, "Sr–Au": 3.34, "Sr–Sn": 3.34}, "neighbours": {"Sr1": "4 Sn (1 at 3.34, 1 at 3.39 and 2 at 3.46 Å), 3 Au (1 at 3.36 and 2 at 3.42 Å) and 4 Sr (2 at 4.06 and 2 at 4.19 Å)", "Sr2": "4 Au (1 at 3.34, 2 at 3.39 and 1 at 3.48 Å), 3 Sn (1 at 3.38 and 2 at 3.46 Å) and 6 Sr (2 at 4.09, 2 at 4.15 and 2 at 4.19 Å)", "Au": "2 Sn at 2.89 Å (113° apart) and 7 Sr at 3.34 to 3.48 Å", "Sn": "2 Au at 2.89 Å (113° apart) and 7 Sr at 3.34 to 3.46 Å"}, "lowest_mixture_of_other_formulas": [{"formula": "SrAu", "space_group": "P2_1/m", "share_of_atoms": 0.5, "formation_energy_eV_per_atom": -0.822, "structure_is_from": "the Materials Project"}, {"formula": "SrSn", "space_group": "Cmcm", "share_of_atoms": 0.5, "formation_energy_eV_per_atom": -0.795, "structure_is_from": "the Materials Project"}], "energy_above_that_mixture_meV_per_atom": 54}, "structure": {"cell": {"a": 6.322, "b": 4.818, "c": 9.033, "beta": 109.52}, "sites": [["Sr", "2e", 0.1991, 0.25, 0.4225], ["Sr", "2e", 0.7222, 0.25, 0.9357], ["Au", "2e", 0.1619, 0.25, 0.7852], ["Sn", "2e", 0.6379, 0.25, 0.2863]], "relaxed_in": "r²SCAN", "before_relaxation": {"source": "a calculated one from the Alexandria database", "space_group": "P2_1/m", "cell": {"a": 6.402, "b": 4.802, "c": 9.082, "beta": 110.04}, "sites": [["Sr", "2e", 0.1976, 0.25, 0.42], ["Sr", "2e", 0.7226, 0.25, 0.9363], ["Au", "2e", 0.1559, 0.25, 0.7867], ["Sn", "2e", 0.6357, 0.25, 0.2885]]}}, "notes_on_the_results": {"notes": ["No moments survive from a start with parallel spins."]}, "run_times": {"relaxation_and_ground_state": ["The learned potential PET-MAD, first guess at the structure, which DFT may not use (8 atoms): 13 s on 4 vCPUs (AMD EPYC).", "r²SCAN single point, 3 runs (8 atoms): from 12 s (120 k-points, light settings) to 24 s (36 k-points, spin-polarised) on 4 vCPUs (Intel Xeon), summing to 55 s.", "r²SCAN single point (8 atoms, 350 k-points): 11 s on 16 vCPUs (Intel Xeon).", "r²SCAN relaxation (8 atoms, 150 k-points, 5 steps): 25 s on 16 vCPUs (Intel Xeon).", "r²SCAN single point with band energies (8 atoms, 200 k-points, bands at 272 k-points): 25 s on 16 vCPUs (Intel Xeon).", "r²SCAN single point with density of states (8 atoms, 80 k-points, 640-point k-mesh for the density of states): 13 s on 16 vCPUs (Intel Xeon).", "r²SCAN+SOC single point with density of states (8 atoms, 80 k-points, 640-point k-mesh for the density of states): 85 s on 16 vCPUs (Intel Xeon).", "Together these used 47 vCPU-minutes."]}}